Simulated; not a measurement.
{"formula": "MgCd7O8", "space_group": "P3m1", "property": "self-trapping of a carrier as a small polaron", "of": {"carrier": "electron"}, "method": {"name": "r²SCAN supercell at one k-point, searched from several distortions in PBEsol, with the carrier's self-interaction avoided by taking its energy from an orbital of the distorted, neutral cell and its forces from a run with a twentieth of it", "program": "VASP 6.6.1, with our DFT code for the permittivities", "known_error": "In 34 cases in oxides and halides, of which only three were free holes, it agreed with measurement on whether a carrier traps itself."}, "notes": ["A starting distortion around a single atom was calculated for Cd, and for no other element.", "Only a few of the crystal's bonds and sites were distorted, so a trap elsewhere isn't ruled out.", "The remaining notes are on the crystal's structure and ground state.", "The gap of an oxide of Zn, Cd, In or tetravalent Sn in r²SCAN is often half the real one."], "structure": {"cell": {"a": 7.184, "c": 5.597}, "sites": [["Mg", "1a", 0, 0, 0], ["Cd", "1b", "1/3", "2/3", 0.4919], ["Cd", "3d", 0.5026, 0.4974, 0.9916], ["Cd", "3d", 0.8376, 0.1624, 0.498], ["O", "1a", 0, 0, 0.3512], ["O", "1b", "1/3", "2/3", 0.8873], ["O", "3d", 0.5019, 0.4981, 0.3877], ["O", "3d", 0.8464, 0.1536, 0.8947]], "relaxed_in": "r²SCAN", "starting_structure": "a calculated one, made by putting other elements into a structure from the Materials Project or the Crystallography Open Database and relaxing it with the learned potential PET-OMat"}, "values": {"trapping_energy_eV": 0.0}, "ground_state": {"method": "r²SCAN", "program": "our DFT code", "energy_above_hull_meV_per_atom": 89, "magnetic_order": "none"}, "notes_on_the_results": {"notes": ["The supercell has 96 atoms, and its images lie 11.2 Å apart. In that cell, at one mean-value k-point, away from Γ, VASP relaxed four starting distortions with PBEsol, in which none bound the electron, and then the likeliest of them with r²SCAN. In r²SCAN, at that k-point, the undistorted cell's lowest empty orbital is 61% on O and 38% on Cd, counting only what lies within spheres about the atoms, which would miss much of it if it is s-like.", "No self-trapped electron was found. From the likeliest starting structure it spread too far to count as localised in both functionals, even when the forces that it exerts on the atoms were artificially increased. So the trapping energy is given as 0. A large polaron, wider than the cell, isn't ruled out."]}, "run_times": {"this_property": ["Our DFT code, r²SCAN single point (16 atoms, 48 k-points): 10 s on 4 vCPUs (Intel Xeon).", "Our DFT code, r²SCAN DFPT permittivity and Born charges with their ground state (16 atoms, 36 k-points): 3.5 min on 16 vCPUs (AMD EPYC).", "Our DFT code, r²SCAN DFPT Γ-point phonons with their ground state (16 atoms, 36 k-points): 27 min on 16 vCPUs (AMD EPYC)."]}}